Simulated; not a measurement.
{"formula": "LaFeSn3", "space_group": "I4mm", "property": "electric field gradients and quadrupole couplings", "method": {"name": "r²SCAN", "program": "dft", "known_error": "In our tests on 74 crystals, none a known magnet or with a U, 83 quadrupole couplings lay typically 10% from the measured ones, but small ones can be far off, and in four salts with nearly degenerate d orbitals Fe's Mössbauer splittings were mostly 1.6 to 3 times too large."}, "notes": ["The gradients are for atoms at rest. Vzz is the tensor's principal value of largest size. A coupling is the size of eQVzz/h, for the isotope's tabulated quadrupole moment Q (Stone, IAEA, INDC(NDS)-0833, 2021). A site's number counts its element's sites in the structure's order.", "Spin–orbit coupling is left out, which can move the gradients at and beside Sn. In our tests it moved some heavy elements' by next to nothing, and Bi's in Bi₂Se₃ by over half.", "The gradients are those of the magnetic state, whose order, uneven filling of the orbitals or slight distortion can give a site a gradient or an asymmetry that the structure's symmetry forbids. Where it makes a site's atoms differ, the largest is given. An NQR line leaves out the hyperfine field of that order, which would split it.", "The remaining notes are on the crystal's structure and ground state.", "r²SCAN puts the magnetic metals Cr, Fe and Co too low in energy beside many of their compounds, so one that has been made can seem unstable, most of all where that element is among its competing phases. r²SCAN puts grey tin, the reference for Sn, about 0.1 eV per atom too far below white tin, the metal (against the real difference in Mehl et al., arXiv:2010.07168). So a metal's formation energy can be about 0.1 eV too high for each Sn atom, as our fit to measured intermetallics also finds, with a wide scatter. That changes its energy above the hull only where elemental Sn is a competing phase.", "r²SCAN can give a metal moments that are too large, or that the real one lacks, and can choose the wrong order."], "caution": "Some of these results are doubtful; see the notes after them.", "structure": {"cell": {"a": 4.804, "c": 10.773}, "sites": [["La", "2a", 0, 0, 0], ["Fe", "2a", 0, 0, 0.3125], ["Sn", "2a", 0, 0, 0.5441], ["Sn", "4b", 0, 0.5, 0.2343]], "relaxed_in": "r²SCAN", "starting_structure": "a calculated one from the Alexandria database"}, "values": {"sites": {"La": {"Vzz_1e21_V_per_m2": -1.04, "asymmetry": 0.0, "Vzz_axis": "along c (towards a neighbouring Fe)", "isotope": "139La", "quadrupole_coupling_size_MHz": 5.17, "highest_NQR_line_MHz": 1.11}, "Fe": {"Vzz_1e21_V_per_m2": 0.71, "asymmetry": 0.0}, "Sn1": {"Vzz_1e21_V_per_m2": -7.89, "asymmetry": 0.0}, "Sn2": {"Vzz_1e21_V_per_m2": 24.8, "asymmetry": 0.81}}}, "ground_state": {"method": "r²SCAN", "program": "dft", "energy_above_hull_meV_per_atom": 124, "magnetic_order": "ferromagnetic"}, "notes_on_the_results": {"notes": ["At Fe, Sn1 and Sn2, a coarser mesh of k-points may change the gradient by up to a quarter, or by 0.04 × 10²¹ V/m² where it is small.", "Where the asymmetry is near 1, Vzz's sign and axis say little."]}, "run_times": {"this_property": ["r²SCAN single point with electric field gradients (5 atoms, 3,200 k-points, spin-polarised): 75 s on 16 vCPUs (Intel Xeon).", "r²SCAN single point with electric field gradients (5 atoms, 1,600 k-points, spin-polarised): 69 s on 4 vCPUs (AMD EPYC).", "Together these used 25 vCPU-minutes."]}}